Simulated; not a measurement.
{"formula": "Y2Ga2GeSi", "space_group": "Amm2", "property": "orbital make-up of the electronic states", "method": {"name": "r²SCAN, with Löwdin's projections of the states", "program": "our DFT code", "known_error": "In our tests on 61 crystals, our DFT code and VASP agreed within 0.05 eV on a centre and 1 point on a share nine times in ten, but another choice of orbitals often changes a share by 10 to 60% of itself, and typically moves a centre by 0.1 eV, or by 0.3 for an early metal's d and 0.7 for a metal's p."}, "notes": ["Our DFT code projects the states on free atoms' orbitals, made orthogonal by Löwdin's method, and our own script averages over energy, so counts and shares are approximate.", "A shell's centre is the mean energy of the middle 80% of its filled states, over all its element's atoms, and its marks are the means around their 10% and 90% points. Its count includes its share of the bonds, so a formally empty shell has one too.", "Energies are from the Fermi level, and states are counted down to −17 eV. A shell may have gaps between its marks, so its centre is a mean and needn't be a level. Weight in a distant band can pull a mark far out, and the centre too.", "Densities of states are of both spins, and are converged to about 5%, except beside narrow peaks and in dips. Those at the Fermi level are averaged over about 0.1 eV, so beside a steep edge they take in its tail.", "The rest of the states lies in shells that aren't named, such as most elements' outer s, or in no orbital, as between the atoms. Most metals' empty p shells aren't projected on, so their neighbours' counts and shares take in part of that weight.", "The d shell of Y is wide enough to take in part of the neighbours' states, so its weight in the filled states and at the Fermi level can be too high."], "structure": {"cell": {"a": 5.777, "b": 4.045, "c": 10.294}, "sites": [["Y", "2a", 0, 0, 0], ["Y", "2b", 0.5, 0, 0.3682], ["Ga", "4c", 0.2557, 0, 0.6798], ["Ge", "2a", 0, 0, 0.2914], ["Si", "2b", 0.5, 0, 0.0759]], "relaxed_in": "r²SCAN", "starting_structure": "a calculated one from the Open Quantum Materials Database"}, "values": {"filled_shells": {"Y 4d": {"electrons_per_atom": 2.2, "centre_eV": -2.56, "lower_mark_eV": -7.5, "upper_mark_eV": -0.5}, "Ga 4s": {"electrons_per_atom": 1.1, "centre_eV": -6.52, "lower_mark_eV": -10.5, "upper_mark_eV": -2.0}, "Ga 4p": {"electrons_per_atom": 2.1, "centre_eV": -3.87, "lower_mark_eV": -9.4, "upper_mark_eV": -1.2}, "Ge 4s": {"electrons_per_atom": 1.3, "centre_eV": -8.58, "lower_mark_eV": -10.7, "upper_mark_eV": -4.1}, "Ge 4p": {"electrons_per_atom": 2.9, "centre_eV": -2.85, "lower_mark_eV": -6.6, "upper_mark_eV": -0.7}, "Si 3p": {"electrons_per_atom": 2.9, "centre_eV": -2.93, "lower_mark_eV": -6.8, "upper_mark_eV": -0.7}}, "states_at_the_fermi_level_per_eV_per_atom": 0.29, "mean_states_per_eV_per_atom_in_ranges_from_the_fermi_level": {"−1.5 to 0 eV": 0.44, "−0.3 to 0 eV": 0.34, "0 to 0.3 eV": 0.25, "0 to 1.5 eV": 0.4}, "shares_at_the_fermi_level_percent": {"Y 4d": 39, "Ge 4p": 19, "Si 3p": 17, "Ga 4p": 12, "Ga 4s": 7, "Ge 4s": 1, "the rest": 5}, "states_at_the_fermi_level_per_eV_per_atom_of_its_element": {"Y 4d": 0.34, "Ga 4s": 0.059, "Ga 4p": 0.1, "Ge 4s": 0.021, "Ge 4p": 0.33, "Si 3p": 0.3}}, "ground_state": {"method": "r²SCAN", "program": "our DFT code", "energy_above_hull_meV_per_atom": 98, "magnetic_order": "none"}, "notes_on_the_results": {"notes": ["Within 1.5 eV of the Fermi level the density of states, per eV and atom and averaged over about 0.1 eV, is highest (0.65) at the lower end of that range. Within 1.5 eV of the Fermi level it is lowest (0.25) at +0.15 eV."]}, "run_times": {"this_property": ["Our DFT code, r²SCAN single point with density of states (6 atoms, 600 k-points, 3,468-point k-mesh for the density of states): 32 s on 16 vCPUs (AMD EPYC)."]}}